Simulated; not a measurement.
{"material": "amorphous Hf₅₇Ta₃₇Zr₆ oxide", "nominal_atomic_percent": {"Hf": 17.9, "O": 68.6, "Ta": 11.62, "Zr": 1.88}, "how_its_cells_were_made": "The learned potential PET-MAD-S 1.6 cooled 6 melts of about 102 atoms (starting temperature 4400 to 4500 K) at 97 to 99 K/ps, with its pressure corrected to DFT's, to 45% of their starting temperature, and then to 300 K in a few ps. VASP, in r²SCAN+rVV10 without spin, then relaxed each glass's atoms and volume at 0 K. Springs kept the hot anions from pairing. So fast a quench leaves more disorder than a real glass has, and the composition may really crystallise or unmix.", "cell": "Number 4 of 6. One cell's values scatter about the glass's.", "atoms_in_the_cell": {"Hf": 19, "O": 70, "Ta": 12, "Zr": 1}, "structure": {"method": "A learned potential's quench, last relaxed in r²SCAN+rVV10 by our DFT code.", "cubic_cell_side_angstrom": 11.03, "positions_angstrom": {"Hf": [[8.91, 0.1, 8.76], [0.33, 8.11, 3.51], [5.73, 10.97, 2.8], [6.86, 6.04, 7.01], [6.59, 9.88, 10.77], [1.43, 10.79, 7.6], [1.22, 2.87, 1.17], [8.04, 3.52, 9.86], [7.91, 7.18, 9.59], [5.47, 3.43, 5.99], [0.19, 2.96, 8.56], [3.19, 4.65, 7.97], [8.92, 10.91, 4.32], [5.16, 1.2, 8.34], [4.45, 3.4, 2.91], [2.69, 8.49, 10.19], [2.4, 0.49, 10.5], [5.35, 7.42, 1.5], [0.21, 5.88, 9.97]], "O": [[4.27, 2.87, 7.6], [6.36, 7.74, 8.08], [7.3, 5.3, 9.24], [5.89, 3.84, 4.11], [5.03, 5.22, 6.91], [9.57, 7.83, 2.45], [5.56, 3.97, 1.26], [4.81, 9.22, 9.66], [8.26, 2.74, 0.66], [3.91, 4.48, 9.88], [6.88, 0.11, 9.14], [1.24, 0.78, 1.18], [10.77, 10.07, 4.24], [3.98, 8.07, 6.1], [0.69, 4.03, 4.83], [7.0, 6.82, 2.44], [7.48, 0.82, 3.23], [1.19, 4.89, 0.51], [1.24, 10.04, 9.66], [2.26, 5.68, 6.47], [8.79, 6.79, 7.71], [0.31, 9.51, 1.82], [8.47, 9.22, 9.87], [5.21, 10.5, 7.16], [3.25, 6.82, 8.52], [9.15, 9.57, 7.4], [7.45, 4.22, 6.41], [0.39, 7.06, 8.13], [6.57, 7.72, 10.92], [10.52, 3.54, 2.03], [1.15, 2.28, 10.28], [1.14, 7.4, 11.03], [2.82, 9.09, 8.05], [7.03, 6.97, 5.33], [9.4, 0.47, 10.73], [2.19, 7.87, 2.63], [5.46, 9.37, 1.51], [0.46, 6.04, 2.92], [1.79, 7.86, 5.03], [3.08, 9.92, 0.4], [1.49, 0.76, 5.77], [8.22, 9.88, 1.3], [0.69, 9.05, 6.82], [1.76, 3.0, 7.17], [6.54, 1.9, 6.7], [10.11, 3.48, 6.95], [10.89, 0.86, 8.22], [4.84, 9.9, 4.23], [4.54, 7.31, 3.35], [9.99, 4.24, 9.74], [8.95, 5.6, 3.9], [3.61, 6.94, 0.57], [9.18, 2.95, 4.53], [6.17, 2.77, 9.59], [9.56, 6.96, 10.69], [4.57, 1.44, 2.84], [6.55, 0.61, 0.85], [3.2, 2.81, 1.07], [1.34, 4.67, 8.88], [1.4, 1.97, 3.36], [3.59, 3.02, 4.94], [7.91, 9.26, 4.14], [8.88, 0.75, 6.12], [3.03, 4.92, 2.62], [9.96, 7.63, 5.14], [8.64, 2.17, 8.51], [4.33, 1.29, 10.31], [3.0, 0.64, 8.41], [9.9, 0.76, 2.62], [2.34, 10.15, 3.56]], "Ta": [[8.59, 2.64, 6.33], [10.29, 4.34, 3.65], [8.09, 7.33, 3.81], [8.45, 0.98, 1.29], [1.82, 2.56, 5.32], [0.9, 0.1, 2.95], [10.05, 8.05, 6.96], [4.81, 8.85, 7.77], [2.1, 7.44, 6.98], [3.5, 8.57, 4.18], [4.71, 3.17, 10.84], [2.08, 6.19, 1.68]], "Zr": [[9.8, 8.84, 0.71]]}}, "density": {"method": "The volume that VASP's r²SCAN+rVV10 gave after the learned potential's quench.", "known_error": "It was 4% from the measured density (root mean square) in 45 oxide glasses and dense films.", "g_per_cm3": 8.38}, "thermal_conductivity": {"method": "Calculated by the harmonic theory of Allen and Feldman, in r²SCAN+rVV10 without spin, by our plane-wave PAW DFT code. That relaxed the cell's atoms again at its volume, to 0.003 eV/Å, and found its force constants by perturbation theory, at 500 eV and Γ. They were interpolated to 4×4×4 wavevectors, with the long-ranged forces of the Born charges. A mode's diffusivity sums its couplings to the others by the heat flux, and we gave that sum's delta function a Gaussian's standard deviation of 1.1 meV, which is four spacings of the lower half of the modes. The modes have Bose–Einstein statistics, and the structure is frozen at every temperature. Anharmonicity, the long free paths of sound waves, any electrons' heat and a film's interfaces are left out.", "known_error": "It usually reads low, and it failed its check on films. For about 55 bulk oxide glasses at room temperature, it gave a median 0.8 of the measured value, and 0.65 to 1.1 for eight in ten. About a quarter of those were measured as diffusivities, which we multiplied by our own heat capacities. For 19 oxide and nitride films the median was 0.8 too, but that range was 0.5 to 1.6, and it predicted the changes between one laboratory's films no better than assuming none. In–Zn and In–Ga–Zn oxides read 0.45 to 0.75, and no oxide of Hf or Zr could be checked. Other temperatures are nearly unchecked, and the cold values can be much lower still, as Si₃N₄'s was at 100 K.", "at_300_k_w_per_m_k": 0.725, "along_x_y_and_z_at_300_k_w_per_m_k": [0.702, 0.748, 0.723], "by_temperature_w_per_m_k": {"100 K": 0.362, "150 K": 0.493, "200 K": 0.593, "250 K": 0.669, "300 K": 0.725, "400 K": 0.796, "500 K": 0.838, "600 K": 0.863}}, "dielectric_response": {"method": "Perturbation theory in r²SCAN+rVV10 by our DFT code, on a shifted 2×2×2 mesh, with the ions' part from the harmonic modes at Γ. One soft mode can dominate that part in a cell.", "known_error": "These weren't themselves checked against measurements. In 356 oxide cells both constants were a median 2% above those of a method in VASP, whose static constant erred by about 25% against measured oxides. That one was 1.6 to 1.8 times too high for five of nine films with much La or Zr, and only 0.4 to 0.6 of the four highest measured constants, those of Nb₂O₅, SrTa₂O₆, LaLuO₃ and a bismuth borate.", "electronic_dielectric_constant": 4.24, "static_dielectric_constant": 20.8, "mean_born_charges_e": {"Hf": 5.1, "O": -2.44, "Ta": 5.78, "Zr": 4.82}}, "run_times": ["r²SCAN+rVV10 relaxation, perturbation theory with a field and Allen–Feldman sums in our DFT code (102 atoms): 992 s on 16 vCPUs (AMD EPYC)."]}